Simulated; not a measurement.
{"formula": "Mn3As", "space_group": "I4/mmm", "property": "electric field gradients and quadrupole couplings", "method": {"name": "r²SCAN", "program": "dft", "known_error": "In our tests on 74 crystals, none a known magnet or with a U, 83 quadrupole couplings lay typically 10% from the measured ones, but small ones can be far off, and in four salts with nearly degenerate d orbitals Fe's Mössbauer splittings were mostly 1.6 to 3 times too large."}, "notes": ["The gradients are for atoms at rest. Vzz is the tensor's principal value of largest size. A coupling is the size of eQVzz/h, for the isotope's tabulated quadrupole moment Q (Stone, IAEA, INDC(NDS)-0833, 2021). A site's number counts its element's sites in the structure's order.", "The gradients are those of the magnetic state, whose order, uneven filling of the orbitals or slight distortion can give a site a gradient or an asymmetry that the structure's symmetry forbids. Where it makes a site's atoms differ, the largest is given. An NQR line leaves out the hyperfine field of that order, which would split it.", "The remaining notes are on the crystal's structure and ground state.", "r²SCAN can give a metal moments that are too large, or that the real one lacks, and can choose the wrong order.", "r²SCAN's large moments on Mn made several metals' volumes over 5% too large in our tests."], "caution": "Some of these results are doubtful; see the notes after them.", "structure": {"cell": {"a": 3.778, "c": 7.87}, "sites": [["Mn", "2a", 0, 0, 0], ["Mn", "4d", 0, 0.5, 0.25], ["As", "2b", 0, 0, 0.5]], "relaxed_in": "r²SCAN", "starting_structure": "a calculated one from the Alexandria database"}, "values": {"sites": {"Mn1": {"Vzz_1e21_V_per_m2": -3.59, "asymmetry": 0.0, "isotope": "55Mn", "quadrupole_coupling_size_MHz": 28.7, "highest_NQR_line_MHz": 8.6}, "Mn2": {"Vzz_1e21_V_per_m2": 5.33, "asymmetry": 0.0, "isotope": "55Mn", "quadrupole_coupling_size_MHz": 42.6, "highest_NQR_line_MHz": 12.8}, "As": {"Vzz_1e21_V_per_m2": 7.29, "asymmetry": 0.0, "Vzz_axis": "along c", "isotope": "75As", "quadrupole_coupling_size_MHz": 54.8, "highest_NQR_line_MHz": 27.4}}}, "ground_state": {"method": "r²SCAN", "program": "dft", "energy_above_hull_meV_per_atom": 122, "magnetic_order": "ferrimagnetic"}, "notes_on_the_results": {"notes": ["By Löwdin's projections, As's p orbital along the axis of Vzz holds 1.32 electrons, and the two across it 1.41 each on average. These counts move charge from anions to cations, so they compare only between sites with like neighbours, and to about 0.03 electron. In our tests an imbalance of under 0.2 electron followed the gradient poorly.", "At Mn1 and Mn2, a coarser mesh of k-points may change the gradient by up to a quarter, or by 0.04 × 10²¹ V/m² where it is small.", "The remaining notes are on the crystal's structure and ground state.", "The crystal's relaxation began in space group Fm-3m with 4 atoms in the primitive cell, and didn't keep that symmetry.", "The crystal lies 122 meV per atom above another structure of this formula, one from the Materials Project in space group Cmcm."]}, "run_times": {"this_property": ["r²SCAN single point with electric field gradients, 2 runs (4 atoms, spin-polarised): 3.0 min (7,776 k-points) and 6.6 min (18,000 k-points) on 4 vCPUs (Intel Xeon).", "r²SCAN single point (4 atoms, 1,600 k-points, spin-polarised): 48 s on 4 vCPUs (Intel Xeon).", "Together these used 41 vCPU-minutes."]}}